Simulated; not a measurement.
{"formula": "Y3Cu4Ag2", "space_group": "C2/m", "property": "electric field gradients and quadrupole couplings", "method": {"name": "r²SCAN", "program": "dft", "known_error": "In our tests on 74 crystals, 83 quadrupole couplings of various elements lay typically 10% from the measured ones, and within 25% four times in five, though small ones can be far off."}, "notes": ["The gradients are for atoms at rest. Vzz is the tensor's principal value of largest size. A coupling is the size of eQVzz/h, for the isotope's tabulated quadrupole moment Q (Stone, IAEA, INDC(NDS)-0833, 2021). A site's number counts its element's sites in the structure's order."], "caution": "Some of these results are doubtful; see the notes after them.", "values": {"sites": {"Y1": {"Vzz_1e21_V_per_m2": -3.42, "asymmetry": 0.38}, "Y2": {"Vzz_1e21_V_per_m2": 1.66, "asymmetry": 0.49}, "Cu1": {"Vzz_1e21_V_per_m2": 4.78, "asymmetry": 0.7, "Vzz_axis": "at 88° to its shortest bond (to Cu)", "isotope": "63Cu", "quadrupole_coupling_size_MHz": 25.4, "highest_NQR_line_MHz": 13.7}, "Cu2": {"Vzz_1e21_V_per_m2": 6.78, "asymmetry": 0.25, "Vzz_axis": "at 86° to its shortest bond (to Cu)", "isotope": "63Cu", "quadrupole_coupling_size_MHz": 36.1, "highest_NQR_line_MHz": 18.2}, "Ag": {"Vzz_1e21_V_per_m2": 9.05, "asymmetry": 0.52}}}, "structure": {"cell": {"a": 10.548, "b": 4.295, "c": 8.404, "beta": 113.29}, "sites": [["Y", "2a", 0, 0, 0], ["Y", "4i", 0.3494, 0, 0.3156], ["Cu", "4i", 0.0687, 0, 0.4122], ["Cu", "4i", 0.2705, 0, 0.947], ["Ag", "4i", 0.3619, 0, 0.7018]], "relaxed_in": "r²SCAN", "starting_structure": "a calculated one from the Alexandria database"}, "ground_state": {"method": "r²SCAN", "program": "dft", "energy_above_hull_meV_per_atom": 46, "magnetic_order": "none"}, "notes_on_the_results": {"notes": ["By Löwdin's projections, Cu1's d orbitals hold 9.75 electrons, and dxy + dx²−y² − (dxz + dyz)/2 − dz² is −0.01, with z along the axis of Vzz; Cu2's d orbitals hold 9.73 electrons, and dxy + dx²−y² − (dxz + dyz)/2 − dz² is −0.01, with z along the axis of Vzz. These counts move charge from anions to cations, so they compare only between sites with like neighbours, and to about 0.03 electron. A positive imbalance makes Vzz more positive, but uneven p orbitals, which aren't counted, often outweigh it.", "At Y1, Y2 and Ag, a coarser mesh of k-points may change the gradient by up to a quarter, or by 0.04 × 10²¹ V/m² where it is small."]}, "run_times": {"this_property": ["r²SCAN single point with electric field gradients, 2 runs (9 atoms): 25 s (1,152 k-points) and 44 s (2,304 k-points) on 16 vCPUs (AMD EPYC).", "r²SCAN single point (9 atoms, 576 k-points): 23 s on 16 vCPUs (AMD EPYC).", "Together these used 25 vCPU-minutes."]}}